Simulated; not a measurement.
{"formula": "Ti12ZnSn3", "space_group": "Pmmm", "property": "Mössbauer parameters", "of": {"nucleus": "119Sn"}, "method": {"name": "r²SCAN", "program": "dft", "known_error": "In our tests its isomer shifts missed 27 measured ones by 0.12 mm/s on average, and its splittings were typically a quarter off, and too large for tin(II)."}, "notes": ["The parameters are for atoms at rest. Velocities are for the γ ray of 23.87 keV. The splitting has the sign of eQVzz, for the excited level's tabulated quadrupole moment Q of −132 mb (Stone, IAEA, INDC(NDS)-0833, 2021). A site's number counts its element's sites in the structure's order.", "The hyperfine field rests on the calculated magnetic order, leaves out its orbital and dipolar parts, and isn't given as a value. At Sb in Pd₂MnSb it was 15% too large (Phys. Rev. C 13, OSTI 7362589).", "The isomer shift is against CaSnO₃ or SnO₂, from the density at the nucleus by a straight line that is fitted to the measured shifts of 27 sites. How well it ranks similar crystals hasn't been tested.", "Spin–orbit coupling is left out, which can move the gradients at and beside Sn. In our tests it moved some heavy elements' by next to nothing, and Bi's in Bi₂Se₃ by over half.", "The gradients are those of the magnetic state, whose order, uneven filling of the orbitals or slight distortion can give a site a gradient or an asymmetry that the structure's symmetry forbids.", "The remaining notes are on the crystal's structure and ground state.", "r²SCAN can give a metal moments that are too large, or that the real one lacks, and can choose the wrong order."], "caution": "The crystal's structure or ground state is in some doubt; see the notes after the results.", "values": {"sites": {"Sn1": {"isomer_shift_mm_per_s": 1.5, "quadrupole_splitting_mm_per_s": -0.19, "Vzz_1e21_V_per_m2": 2.32, "asymmetry": 0.3, "Vzz_axis": "along c", "contact_hyperfine_field_T": null}, "Sn2": {"isomer_shift_mm_per_s": 1.52, "quadrupole_splitting_mm_per_s": -0.03, "Vzz_1e21_V_per_m2": 0.41, "asymmetry": 0.4, "Vzz_axis": "along c", "contact_hyperfine_field_T": null}}, "mean_isomer_shift_mm_per_s": 1.51}, "structure": {"cell": {"a": 5.207, "b": 5.197, "c": 10.411}, "sites": [["Ti", "2i", 0.2582, 0, 0], ["Ti", "2j", 0.2507, 0, 0.5], ["Ti", "2r", 0, 0.5, 0.1175], ["Ti", "2r", 0, 0.5, 0.3716], ["Ti", "4v", 0.5, 0.2521, 0.2434], ["Zn", "1f", 0.5, 0.5, 0], ["Sn", "1h", 0.5, 0.5, 0.5], ["Sn", "2q", 0, 0, 0.2498]], "relaxed_in": "r²SCAN", "starting_structure": "a calculated one from the Alexandria database"}, "ground_state": {"method": "r²SCAN", "program": "dft", "energy_above_hull_meV_per_atom": 22, "magnetic_order": "ferrimagnetic", "kind_of_order_is_decided_in_this_method": false}, "notes_on_the_results": {"notes": ["At Sn1 the calculation gives a contact hyperfine field of +5.3 T, counted as positive along the crystal's net spin moment.", "At Sn2 the calculation gives a contact hyperfine field of −5.4 T, counted as positive along the crystal's net spin moment.", "By Löwdin's projections, Sn1's valence shell holds 1.36 s and 3.50 p electrons, of which the p orbital along the axis of Vzz holds 1.16 electrons, and the two across it 1.17 each on average; Sn2's valence shell holds 1.36 s and 3.49 p electrons, of which the p orbital along the axis of Vzz holds 1.16 electrons, and the two across it 1.16 each on average. These counts move charge from anions to cations, so they compare only between sites with like neighbours, and to about 0.03 electron. In our tests an imbalance of under 0.2 electron followed the gradient poorly. In a few test crystals an s electron was worth about +3.6 mm/s of shift, and a p electron −0.4.", "The remaining notes are on the crystal's structure and ground state.", "The magnetic order is undecided, since the lowest states are too close to rank with confidence.", "In its magnetic order, a distortion shifts atoms by up to 0.03 Å, which is averaged out in the structure that is given."]}, "run_times": {"this_property": ["r²SCAN single point with electric field gradients, 2 runs (32 atoms, spin-polarised): 1.9 min (192 k-points) and 2.7 min (108 k-points) on 16 vCPUs.", "r²SCAN single point (32 atoms, 192 k-points, spin-polarised): 4.8 min on 16 vCPUs (Intel Xeon).", "Together these used 2.5 vCPU-hours."]}}